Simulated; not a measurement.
{"formula": "La8CoIn2", "space_group": "C2/m", "property": "orbital make-up of the electronic states", "method": {"name": "r²SCAN, with Löwdin's projections of the states", "program": "our DFT code", "known_error": "In our tests on 61 crystals, our DFT code and VASP agreed within 0.05 eV on a centre and 1 point on a share nine times in ten, but another choice of orbitals often changes a share by 10 to 60% of itself, and typically moves a centre by 0.1 eV, or by 0.3 for an early metal's d and 0.7 for a metal's p."}, "notes": ["Our DFT code projects the states on free atoms' orbitals, made orthogonal by Löwdin's method, and our own script averages over energy, so counts and shares are approximate.", "A shell's centre is the mean energy of the middle 80% of its filled states, over all its element's atoms, and its marks are the means around their 10% and 90% points. Its count includes its share of the bonds, so a formally empty shell has one too.", "Energies are from the Fermi level, and states are counted down to −12 eV, or −17 for La 5d, In 5s and In 5p. A shell may have gaps between its marks, so its centre is a mean and needn't be a level. Weight in a distant band can pull a mark far out, and the centre too.", "Densities of states are of both spins, and are converged to about 5%, except beside narrow peaks and in dips. Those at the Fermi level are averaged over about 0.1 eV, so beside a steep edge they take in its tail.", "The rest of the states lies in shells that aren't named, such as most elements' outer s, or in no orbital, as between the atoms. Most metals' empty p shells aren't projected on, so their neighbours' counts and shares take in part of that weight.", "The d shell of La is wide enough to take in part of the neighbours' states, so its weight in the filled states and at the Fermi level can be too high.", "The f shell of La is empty in the free atom, so its count is mixed in from other states, and its weight in the filled states and at the Fermi level depends much on the projection.", "These states are calculated without spin–orbit coupling, which would split In 5p.", "The remaining notes are on the crystal's structure and ground state.", "r²SCAN puts the magnetic metals Cr, Fe and Co too low in energy beside many of their compounds, so one that has been made can seem unstable, most of all where that element is among its competing phases.", "r²SCAN can give a metal moments that are too large, or that the real one lacks, and can choose the wrong order."], "values": {"filled_shells": {"La 5d": {"electrons_per_atom": 2.3, "centre_eV": -1.29, "lower_mark_eV": -3.4, "upper_mark_eV": -0.2}, "La 4f": {"electrons_per_atom": 0.2, "centre_eV": -0.97, "lower_mark_eV": -2.3, "upper_mark_eV": -0.1}, "Co 3d": {"electrons_per_atom": 7.8, "centre_eV": -1.82, "lower_mark_eV": -2.5, "upper_mark_eV": -0.9}, "In 5s": {"electrons_per_atom": 1.1, "centre_eV": -5.31, "lower_mark_eV": -5.6, "upper_mark_eV": -4.7}, "In 5p": {"electrons_per_atom": 2.1, "centre_eV": -1.31, "lower_mark_eV": -2.1, "upper_mark_eV": -0.5}}, "states_at_the_fermi_level_per_eV_per_atom": 0.91, "mean_states_per_eV_per_atom_in_ranges_from_the_fermi_level": {"−1.5 to 0 eV": 1.13, "−0.3 to 0 eV": 0.95, "0 to 0.3 eV": 0.85, "0 to 1.5 eV": 1.31}, "shares_at_the_fermi_level_percent": {"La 5d": 72, "La 4f": 9, "Co 3d": 5, "In 5p": 5, "the rest": 9}, "states_at_the_fermi_level_per_eV_per_atom_of_its_element": {"La 5d": 0.9, "La 4f": 0.11, "Co 3d": 0.5, "In 5s": 0.016, "In 5p": 0.25}}, "structure": {"cell": {"a": 18.94, "b": 5.657, "c": 6.919, "beta": 112.07}, "sites": [["La", "4i", 0.0873, 0, 0.379], ["La", "4i", 0.1448, 0, 0.9189], ["La", "4i", 0.2848, 0, 0.7567], ["La", "4i", 0.4979, 0, 0.214], ["Co", "2a", 0, 0, 0], ["In", "4i", 0.3273, 0, 0.3177]], "relaxed_in": "r²SCAN", "starting_structure": "a calculated one from the Alexandria database"}, "ground_state": {"method": "r²SCAN", "program": "our DFT code", "energy_above_hull_meV_per_atom": 23, "magnetic_order": "antiferromagnetic"}, "notes_on_the_results": {"notes": ["Within 1.5 eV of the Fermi level the density of states, per eV and atom and averaged over about 0.1 eV, is highest (2.18) at the upper end of that range. Within 1.5 eV of the Fermi level it is lowest (0.82) at +0.30 eV."]}, "run_times": {"this_property": ["Our DFT code, r²SCAN single point with density of states (22 atoms, 105 k-points, 480-point k-mesh for the density of states, spin-polarised): 8.9 min on 16 vCPUs (AMD EPYC)."]}}